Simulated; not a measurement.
{"formula": "Al2GeO5", "space_group": "Cmcm", "property": "band gap under pressure", "method": {"name": "r²SCAN, from cells of slightly less and more volume with the shape and atoms relaxed, at 0 K", "program": "dft", "known_error": "In our tests of r²SCAN on nine mostly stiff crystals without moments, the gap's dE/d ln V was on average 1.0 eV from the measured one and its dE/dP 7 meV per GPa, though a soft crystal's error per GPa can be many times that."}, "notes": ["The remaining notes are on the crystal's structure and ground state.", "The gap in r²SCAN is typically 20 to 30% too narrow, by our tests."], "caution": "The crystal's structure or ground state is in some doubt; see the notes after the results.", "values": {"gap_slope_with_pressure_meV_per_GPa": 43.7, "gap_slope_with_log_volume_eV": -9.47, "least_direct_gap_slope_with_log_volume_eV": -9.47, "hydrostatic_bulk_modulus_GPa": 217}, "structure": {"cell": {"a": 3.58, "b": 9.339, "c": 9.429}, "sites": [["Al", "8f", 0, 0.1371, 0.0617], ["Ge", "4c", 0, 0.8165, 0.25], ["O", "4c", 0, 0.2464, 0.25], ["O", "8f", 0, 0.0497, 0.6145], ["O", "8f", 0, 0.3121, 0.5782]], "relaxed_in": "r²SCAN", "starting_structure": "a calculated one from the Alexandria database"}, "ground_state": {"method": "r²SCAN", "program": "dft", "energy_above_hull_meV_per_atom": 58, "band_gap_eV": 4.88, "magnetic_order": "none"}, "notes_on_the_results": {"notes": ["With 2% less and more volume (steps of 0.02 in ln V), and the shape and atoms relaxed, the pressure changes by +4.51 and −4.16 GPa, which is a bulk modulus of 217 GPa. Each 1% of volume changes a by 0.26%, b by 0.39% and c by 0.35%.", "The r²SCAN gap changes by +188 meV when squeezed and by −191 meV when stretched, so dE/d ln V is −9.47 eV and dE/dP is 43.7 meV per GPa.", "The gap stays direct, so the least direct gap has nearly the same slope.", "The remaining notes are on the crystal's structure and ground state.", "The crystal lies 58 meV per atom above another structure of this formula, one built by analogy with a form of Al₂SiO₅, in space group P-1."]}, "run_times": {"this_property": ["r²SCAN relaxation in a fixed cell, 8 runs (16 atoms, 288 k-points): from 10 s (3 steps) to 17 s (5 steps) on 16 vCPUs (AMD EPYC), summing to 1.7 min.", "r²SCAN single point with band energies, 3 runs (16 atoms, 80 k-points): from 9 s to 12 s (both of those: bands at 44 k-points) on 4 vCPUs (AMD EPYC), summing to 31 s.", "Together these used 30 vCPU-minutes."]}}